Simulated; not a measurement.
{"formula": "BaMg2Pb2", "space_group": "P4/nmm", "property": "relaxed structure and formation energy", "method": {"name": "r²SCAN", "program": "our DFT code", "known_error": "On alloys and other crystals with few anions or none in our tests, it missed measured formation enthalpies by 0.05 eV per atom and volumes by 1.5% on average. Its competing phases and elements may have used one too. Put on one zero, their energies agreed within 0.13 meV per atom in nine of ten, but about one magnetic run in fifty ended in another state."}, "notes": ["A learned potential took the relaxation's first steps, and DFT finished it. No distortion of lower symmetry was looked for, except any that an order of spins or orbitals brings, so the crystal may be unstable against one.", "The values with spin–orbit coupling rest on a further run, with no atom moved. All the others leave it out. In our tests on six compounds, our DFT code and VASP differed by 0.01 eV per atom on average in the coupling's effect on the formation energy.", "The hull is built from a list of measured and predicted phases of these elements, in the same method. Most of those were relaxed by a learned potential and then loosely by DFT, which in a few left the potential's cell as it was.", "Without spin–orbit coupling, which lowers free atoms of Tl, Pb, Bi and Po, the cohesive energy is too high.", "A label such as Mg1 counts that element's sites, in the structure's order.", "The formation energy is relative to bcc Ba, hcp Mg and fcc Pb."], "values": {"formation_energy_eV_per_atom": -0.512, "energy_above_hull_meV_per_atom": 0, "cohesive_energy_eV_per_atom": 2.73, "band_gap_eV": 0.0, "states_at_fermi_level_per_eV_per_atom": null, "unenhanced_sommerfeld_coefficient_mJ_per_K2_per_mol_of_atoms": null, "density_g_per_cm3": 6.52, "volume_Å3_per_atom": 30.56, "magnetic_order": "none", "formation_energy_with_spin_orbit_eV_per_atom": -0.531, "band_gap_with_spin_orbit_eV": 0.0, "states_at_fermi_level_with_spin_orbit_per_eV_per_atom": null, "dimensions_of_bonding": 3, "is_polar": false, "nearest_neighbours_Å": {"Mg–Pb": 2.84, "Ba–Mg": 3.8}, "neighbours": {"Ba": "8 Mg (4 at 3.80 and 4 at 3.96 Å) and 8 Pb (4 at 3.80 and 4 at 3.96 Å) [1 more Pb at 4.72 Å]", "Mg1": "4 Pb at 2.99 Å, 4 Mg at 3.52 Å and 4 Ba at 3.96 Å", "Mg2": "5 Pb (1 at 2.84 and 4 at 3.00 Å) and 4 Ba at 3.80 Å", "Pb1": "4 Mg at 3.00 Å, 4 Pb at 3.52 Å and 4 Ba at 3.96 Å [distorted cuboctahedron]", "Pb2": "5 Mg (1 at 2.84 and 4 at 2.99 Å) and 4 Ba at 3.80 Å"}, "lowest_mixture_of_other_formulas": [{"formula": "Ba2Mg3Pb4", "space_group": "C2/m", "share_of_atoms": 0.573, "formation_energy_eV_per_atom": -0.508, "structure_is_by_analogy": true}, {"formula": "Ba3Mg18Pb11", "space_group": "P6_3/m", "share_of_atoms": 0.291, "formation_energy_eV_per_atom": -0.334, "structure_is_by_analogy": true}, {"formula": "BaMgPb", "space_group": "P4/nmm", "share_of_atoms": 0.136, "formation_energy_eV_per_atom": -0.646}], "energy_above_that_mixture_meV_per_atom": -36}, "measured": ["Measured at an unlisted temperature: a = 5.000 Å and c = 12.110 Å (Zeitschrift für Naturforschung B 27, 1155, 1972; COD 7222660). The relaxed volume is 0.9% larger. In the measured cell, the relaxed fractional coordinates put every atom within 0.05 Å of its measured place.", "Measured: density 6.5 g/cm³ (CaBe2Ge2 type, measured density).", "Measured: volume 30.27 Å³/atom (diffraction)."], "structure": {"origin_choice": 2, "cell": {"a": 4.985, "c": 12.297}, "sites": [["Ba", "2c", 0.25, 0.25, 0.25], ["Mg", "2a", 0.75, 0.25, 0], ["Mg", "2c", 0.25, 0.25, 0.6351], ["Pb", "2b", 0.75, 0.25, 0.5], ["Pb", "2c", 0.25, 0.25, 0.8661]], "relaxed_in": "r²SCAN", "before_relaxation": {"source": "a measured one from the Crystallography Open Database", "space_group": "P4/nmm", "origin_choice": 2, "cell": {"a": 5, "c": 12.11}, "sites": [["Ba", "2c", 0.25, 0.25, 0.253], ["Mg", "2a", 0.75, 0.25, 0], ["Mg", "2c", 0.25, 0.25, 0.631], ["Pb", "2b", 0.75, 0.25, 0.5], ["Pb", "2c", 0.25, 0.25, 0.867]]}}, "notes_on_the_results": {"notes": ["Another structure of this formula, in space group P4/nmm too, lies 5 meV per atom above the crystal, which counts as a tie, and has nearly the same volume.", "The relaxed crystal is itself among the listed phases, one from the Materials Project, and the Materials Project or the COD lists a sample in its space group.", "No moments survive from a start with parallel spins.", "It has no gap, as the valence and conduction bands overlap, by at least 0.59 eV.", "With spin–orbit coupling it has no gap, as the valence and conduction bands overlap by at least 0.84 eV. Without it there is none, as they overlap by at least 0.59 eV. The two overlaps come from different k-points, so a change in them needn't all be the coupling's.", "No value is given for the states at the Fermi level or the Sommerfeld coefficient, since the k-mesh may be too coarse for them."]}, "run_times": {"relaxation_and_ground_state": ["Our DFT code, r²SCAN single point, 4 runs (10 atoms): from 10 s (294 k-points) to 14 s (100 k-points, spin-polarised, light settings) on 4 vCPUs (AMD EPYC), summing to 46 s.", "Our DFT code, r²SCAN relaxation (10 atoms, 128 k-points, 5 steps): 10 s on 16 vCPUs (AMD EPYC).", "Our DFT code, r²SCAN single point with band energies, 2 runs (10 atoms, 144 k-points): 11 s (bands at 102 k-points) and 29 s (bands at 257 k-points) on 16 vCPUs.", "Our DFT code, r²SCAN single point with band energies, 2 runs (10 atoms, 144 k-points): 14 s (bands at 7 k-points) and 19 s (bands at 20 k-points) on 4 vCPUs (AMD EPYC).", "Our DFT code, r²SCAN single point with density of states (10 atoms, 64 k-points, 512-point k-mesh for the density of states): 20 s on 4 vCPUs (AMD EPYC).", "Our DFT code, r²SCAN+SOC single point with density of states (10 atoms, 64 k-points, 512-point k-mesh for the density of states): 21 s on 16 vCPUs (AMD EPYC).", "Our DFT code, r²SCAN+SOC single point with band energies (10 atoms, 64 k-points, bands at 12 k-points): 15 s on 16 vCPUs (Intel Xeon).", "Together these used 30 vCPU-minutes."]}}